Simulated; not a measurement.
{"formula": "CrCo2Ir", "space_group": "Cmcm", "property": "magnetic ground state among collinear orders", "method": {"name": "r²SCAN", "program": "dft", "known_error": "On metals of V to Ni other than oxides and halides in our tests, it told rightly whether a magnet has a net moment or is an antiferromagnet in 82 of 96, made strong magnets' net moments 14% too large on average, and gave moments to 13 of 22 that have no magnetic order. Its competing phases and elements may have used any of our builds. Put on one zero, their energies agreed within 0.13 meV per atom in nine of ten, but about one magnetic run in fifty ended in another state."}, "notes": ["The moments are spins alone, and a site's is that within a sphere whose radius is about 0.4 of its atom's shortest bond.", "The values with spin–orbit coupling rest on a further run, with no atom moved and the spins started along c. All the others leave it out.", "Moments that are too large can reverse the polarisation's sign, as they do in iron.", "r²SCAN puts the magnetic metals Cr, Fe and Co too low in energy beside many of their compounds, so one that has been made can seem unstable, most of all where that element is among its competing phases.", "In our tests r²SCAN made most magnetic metals' net moments too large, a few by over half. A weak moment can be several times too large, and even a large one may not be real."], "caution": "Some of these results are doubtful; see the notes after them.", "values": {"magnetic_order": "ferrimagnetic", "kind_of_order_is_decided_in_this_method": true, "net_moment_μB_per_formula_unit": 0.97, "magnetisation_T": 0.23, "site_moments_μB": {"Cr": -2.68, "Co": 1.76, "Ir": 0.54}, "spin_polarisation_at_fermi_level_percent": -46, "with_spin_orbit": {"sizes_of_spin_moments_μB": {"Cr": 2.67, "Co": 1.75, "Ir": 0.53}, "net_spin_moment_μB_per_formula_unit": 0.95}, "without_it_on_the_same_k_points": {"sizes_of_spin_moments_μB": {"Cr": 2.69, "Co": 1.76, "Ir": 0.54}, "net_spin_moment_μB_per_formula_unit": 0.97}, "list_of_orders": [{"order": "the ground state's order (spins opposed in none of the Co–Co pairs at 2.52 Å, all of the Co–Cr pairs at 2.58 Å and all at 2.63 Å)", "energy_meV_per_magnetic_atom": 0}, {"order": "spins opposed in none of the Co–Co pairs at 2.52 Å, all of the Co–Cr pairs at 2.58 Å and none at 2.63 Å", "energy_meV_per_magnetic_atom": 107}, {"order": "spins opposed in all of the Co–Co pairs at 2.52 Å, 2/3 of the Co–Cr pairs at 2.58 Å and none at 2.63 Å (2.0 μB on Cr)", "energy_meV_per_magnetic_atom": 171}]}, "structure": {"cell": {"a": 5.167, "b": 9.026, "c": 4.169}, "sites": [["Cr", "4c", 0, 0.1682, 0.25], ["Co", "8g", 0.2483, 0.9219, 0.25], ["Ir", "4c", 0, 0.665, 0.25]], "relaxed_in": "r²SCAN", "starting_structure": "a calculated one from the Open Quantum Materials Database"}, "ground_state": {"method": "r²SCAN", "program": "dft", "energy_above_hull_meV_per_atom": 79}, "notes_on_the_results": {"notes": ["By their coarse meshes of k-points, the list's energies can be several meV off.", "The polarisation is averaged over about 0.1 eV, and is negative since it favours the minority spin.", "Spins are parallel out to 2.52 Å, and opposed in all of the Co–Cr pairs at 2.58 Å and in none of the Co–Co pairs at 2.60 Å.", "This is the lowest state found from 23 collinear starts. The list's distances and energies, per Cr or Co atom, are from rougher runs with fewer k-points, on one structure close to the final one. With the two compared states relaxed and with the full k-points, this state lies 0.3 meV per Cr or Co atom below the state that parallel spins led to. The list leaves out further states, from +178 up."]}}